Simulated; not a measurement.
{"formula": "ZnInGaO4", "space_group": "R3m", "property": "a dopant's or impurity's charge states, levels and formation energy", "of": {"defect": "Si on O's site", "site": ["O", "3a", 0, 0, 0.9235]}, "series": ["Guests on O's site in ZnInGaO4 (R3m)", "Si on O's site in different crystals"], "results": {"r²SCAN": {"method": {"name": "r²SCAN supercell at one k-point, searched from several starting structures in PBEsol, corrected for its size, and set against HSE06's band edges, with the energies of the states that are stable or nearly so from a larger supercell of 175 atoms", "program": "VASP 6.6.1 for the supercells and the alignment of the band edges, and our DFT code for the host's permittivities, gap in HSE06 and competing phases, with our own scripts for the search, the relaxations and the size correction", "known_error": "As it's run here, against 16 measured levels of s and p elements on a site (12 in Si or Ge), this method was 0.09 eV off on average, or 7% of the gap (34% at worst), where guessing mid-gap is 31% off. That passed our mark. It gave no value for 2 more. The tests of the method as it's run here weren't blind: the calculation, and our rules for which values count, were refined after results on those cases had been seen, though nothing was fitted to them. Formation energies were checked only for 8 interstitial 3d metals in Si, and were 0.43 eV (16%) from measured ones on average, and mostly too low.", "formation_energies": "They are VASP's, all lowered by 0.39 eV, which is our DFT code's difference from it on single points at a charge of +4, each with its own elements. That is because VASP's PAW files here are lighter. At a charge of +6 the shifted energy still lies about 0.20 eV above our DFT code's. The codes' difference can change with the guest's valence and bonds, so at another charge most of that shift may not apply."}, "values": {"host_band_gap_in_HSE06_eV": 3.03, "stable_charges": [6, 4, 3], "further_charges_may_be_stable": true, "transition_levels": [{"charges": "+6/+4", "above_valence_band_eV": 0.99, "below_conduction_band_eV": 2.04}, {"charges": "+4/+3", "above_valence_band_eV": null, "below_conduction_band_eV": null}], "formation_energy_with_fermi_level_at_valence_band_top_eV": {"+6": -7.75, "+5": -6.53, "+4": -5.77, "+3": null}, "formation_energy_with_fermi_level_in_mid_gap_eV": 0.28, "growth_for_these_energies": {"favours_the_defect": "most", "chemical_potentials_from_elements_at_0_K_eV": {"Si": -3.15, "O": -3.07}, "in_equilibrium_with": ["the phases into which the crystal would decompose, in its place", "solid InO from Alexandria", "solid ZnO from the Materials Project", "solid In₂O₃ from the Materials Project", "solid Zn₂SiO₄ from the Materials Project"]}, "capture_of_a_carrier": {"charge_before": 6, "captures": "electron", "zero_phonon_line_eV": 1.81, "relaxation_energy_eV": 0.66, "mean_phonon_energy_meV": 20, "huang_rhys_factor": 33.0, "classical_barrier_to_nonradiative_capture_eV": 0.5, "emission_peak_if_radiative_eV": 1.15, "emission_width_at_300_K_eV": 0.45}}, "bader_charges": {"method": "Bader's partition of r²SCAN's density in our DFT code, on VASP's structures and spins, in units of e. They are usually much smaller than formal charges.", "by_the_cell's_charge": {"+6": {"guest": 3.29, "atom_that_it_replaces": -1.3, "nearest_neighbours": [{"element": "O", "count": 4, "mean_charge": -1.51, "in_the_perfect_crystal": -1.3}]}, "+4": {"guest": 3.27, "atom_that_it_replaces": -1.3, "nearest_neighbours": [{"element": "O", "count": 4, "mean_charge": -1.52, "in_the_perfect_crystal": -1.32}]}}}, "second_code": {"method": "Our DFT code repeated the stable states in r²SCAN as single points on VASP's structures and spins, with its own PAW files and its own energies of the elements. It then searched each for a lower electronic state, with the spin free and the atoms held. The structures, the band edges, any change in a larger supercell and any hydrogen-like estimate are taken from the first calculation, so those aren't checked.", "levels_above_valence_band": {"(+6/+4)": {"VASP_eV": 0.99, "dft_eV": 1.09, "difference_as_percent_of_the_gap": 3.3}}, "formation_energy_from_the_elements_in_mid_gap": {"dft_eV": 0.21, "difference_as_percent": -64.7}, "search_by_charge": {"+6": "It found no state more than 0.05 eV lower.", "+4": "It found no state more than 0.05 eV lower."}}}, "HSE06": {"method": {"name": "HSE06 supercell at one k-point, with the atoms relaxed from where r²SCAN left them after a search in PBEsol, and corrected for its size, with r²SCAN's changes of energy in a larger supercell of 175 atoms", "program": "Our DFT code, after the semilocal runs in VASP 6.6.1, with our own scripts for the search, the relaxations and the size correction", "known_error": "As it's run here, against 18 measured levels of s and p elements on a site (13 in Si or Ge), this method was 0.08 eV off on average, or 9% of the gap (36% at worst), and mostly too high, where guessing mid-gap is 32% off. That passed our mark. The tests of the method as it's run here weren't blind: the calculation, and our rules for which values count, were refined after results on those cases had been seen, though nothing was fitted to them."}, "values": {"host_band_gap_eV": 3.06, "stable_charges": null, "transition_levels": [{"charges": "+6/+4", "above_valence_band_eV": 1.11, "below_conduction_band_eV": 1.95}, {"charges": "+4/+3", "above_valence_band_eV": null, "below_conduction_band_eV": null}, {"charges": "+3/+2", "above_valence_band_eV": null, "below_conduction_band_eV": null}, {"charges": "+2/+1", "above_valence_band_eV": null, "below_conduction_band_eV": null}, {"charges": "+1/0", "above_valence_band_eV": null, "below_conduction_band_eV": null}]}}, "DD-RSH-CAM": {"method": {"name": "DD-RSH-CAM supercell at one k-point, with the atoms relaxed from where r²SCAN left them after a search in PBEsol, and corrected for its size, with r²SCAN's changes of energy in a larger supercell of 175 atoms", "program": "Our DFT code, after the semilocal runs in VASP 6.6.1, with our own scripts for the search, the relaxations and the size correction", "known_error": "As it's run here, against 16 measured levels of s and p elements on a site (13 in Si or Ge), this method was 0.10 eV off on average, or 10% of the gap (42% at worst), and mostly too high, where guessing mid-gap is 31% off. That passed our mark. It gave no value for 2 more. The tests of the method as it's run here weren't blind: the calculation, and our rules for which values count, were refined after results on those cases had been seen, though nothing was fitted to them."}, "values": {"host_band_gap_eV": 4.49, "stable_charges": null, "transition_levels": [{"charges": "+6/+4", "above_valence_band_eV": 2.25, "below_conduction_band_eV": 2.24}, {"charges": "+4/+2", "above_valence_band_eV": null, "below_conduction_band_eV": null}, {"charges": "+2/+1", "above_valence_band_eV": null, "below_conduction_band_eV": null}, {"charges": "+1/0", "above_valence_band_eV": null, "below_conduction_band_eV": null}]}}}, "formation_energy_from_the_elements_in_mid_gap": {"about": "The guest comes from its element at 0 K, and any atom that it replaces returns to its own, so no compound limits their chemical potentials. The Fermi level is in the middle of HSE06's gap, and each method has its own lowest charge there. The elements have r²SCAN's structures and magnetic orders in each method, but for weak moments and moves worth under 0.05 eV, and any change that r²SCAN found in a larger supercell is added in each. Unless it's noted otherwise, the r²SCAN and rev-vdW-DF2 values are VASP's, shifted by our DFT code's difference from it on single points in r²SCAN. The HSE06 value comes from the same code and supercells as its levels, with no dispersion forces. The rev-vdW-DF2 value comes from single points in VASP on r²SCAN's structures and spins, at each charge within 0.5 eV of the lowest in r²SCAN. HSE06's and rev-vdW-DF2's formation energies haven't been checked against measurements. The shift of VASP's values is 0.39 eV downwards.", "r²SCAN": {"program": "VASP, shifted towards our DFT code", "charge": 4, "energy_eV": 0.21}, "HSE06": {"no_value": "It isn't settled in this method."}, "rev-vdW-DF2": {"program": "VASP, shifted towards our DFT code", "charge": 4, "energy_eV": 0.19}, "agreement": {"on_the_sign": "they agree", "spread_eV": 0.02, "spread_as_percent_of_the_mean_size": 10}}, "explaining_quantities": {"about": "These are for the first supercell, and the charges that came out stable, except those whose energy is only an estimate. Each functional relaxes from the last one's structure, and stops once it's predicted to gain under 8 meV more (16 in r²SCAN, after its first step), so distances may be a few hundredths of an Å off its own minimum, or still the last one's. One k-point can split bonds that should be equal, by as much as 6% for a soft centre in a narrow gap, and so a splitting of that size doesn't show a real distortion. A guest's move off its site may be false too. Orbitals are Kohn–Sham ones at the supercell's one k-point, which misses the band edges, and count from that functional's own valence-band top with no correction for the cell's charge, so they aren't transition levels. The nearest atoms needn't all be bonded.", "host_band_edges_on_r²SCAN's_structure_with_the_mean_potentials_aligned": {"r²SCAN": {"valence_band_top_eV": 0.0, "conduction_band_bottom_eV": 1.76}, "HSE06": {"valence_band_top_eV": -0.96, "conduction_band_bottom_eV": 2.07}}, "host_static_permittivity_in_r²SCAN_principal_values": [9.4, 9.4, 13.0], "r²SCAN": {"moments_and_shares": "within VASP's atomic spheres", "nearest_atoms_of_the_replaced_atom_Å": {"Zn": [1.97], "In": [2.18, 2.19, 2.19]}, "by_charge": {"+6": {"nearest_atoms_Å": {"O": [1.62, 1.64, 1.65, 1.67]}, "guest_off_its_site_Å": 2.04, "largest_move_of_a_host_atom_Å": 3.1, "the_cell's_moment_μB": 0, "highest_filled_orbital": {"eV": -0.23, "percent_on_the_guest": 0}, "lowest_empty_orbital": {"eV": 2.09, "percent_on_the_guest": 0}}, "+4": {"nearest_atoms_Å": {"O": [1.62, 1.64, 1.64, 1.69]}, "guest_off_its_site_Å": 3.1, "largest_move_of_a_host_atom_Å": 1.45, "the_cell's_moment_μB": 0, "highest_filled_orbital": {"eV": 0.44, "percent_on_the_guest": 0}, "lowest_empty_orbital": {"eV": 2.76, "percent_on_the_guest": 0}}}}, "HSE06": {"moments_and_shares": "Hirshfeld's and Voronoi's, in our DFT code", "nearest_atoms_of_the_replaced_atom_Å": {"Zn": [1.98], "In": [2.18, 2.18, 2.18]}, "by_charge": {"+6": {"is_settled": false, "nearest_atoms_Å": {"O": [1.62, 1.64, 1.64, 1.67]}, "guest_off_its_site_Å": 2.04, "largest_move_of_a_host_atom_Å": 3.09, "the_cell's_moment_μB": 0, "highest_filled_orbital": {"eV": -0.2, "percent_on_the_guest": 0}, "lowest_empty_orbital": {"eV": 3.48, "percent_on_the_guest": 1}}, "+4": {"is_settled": false, "nearest_atoms_Å": {"O": [1.62, 1.64, 1.64, 1.68]}, "guest_off_its_site_Å": 3.09, "largest_move_of_a_host_atom_Å": 1.45, "the_cell's_moment_μB": 0, "highest_filled_orbital": {"eV": 1.16, "percent_on_the_guest": 1}, "lowest_empty_orbital": {"eV": 4.09, "percent_on_the_guest": 0}}}}, "DD-RSH-CAM": {"moments_and_shares": "Hirshfeld's and Voronoi's, in our DFT code", "nearest_atoms_of_the_replaced_atom_Å": {"Zn": [1.99], "In": [2.18, 2.18, 2.18]}, "by_charge": {"+6": {"is_settled": false, "nearest_atoms_Å": {"O": [1.61, 1.62, 1.63, 1.65]}, "guest_off_its_site_Å": 2.03, "largest_move_of_a_host_atom_Å": 3.11, "the_cell's_moment_μB": 0, "highest_filled_orbital": {"eV": -0.13, "percent_on_the_guest": 0}, "lowest_empty_orbital": {"eV": 4.95, "percent_on_the_guest": 1}}, "+4": {"is_settled": false, "nearest_atoms_Å": {"O": [1.61, 1.62, 1.62, 1.66]}, "guest_off_its_site_Å": 3.09, "largest_move_of_a_host_atom_Å": 1.44, "the_cell's_moment_μB": 0, "highest_filled_orbital": {"eV": 1.83, "percent_on_the_guest": 1}, "lowest_empty_orbital": {"eV": 5.57, "percent_on_the_guest": 0}}, "+2": {"is_settled": false, "nearest_atoms_Å": {"O": [1.62, 1.65, 1.66], "In": [2.36]}, "guest_off_its_site_Å": 2.4, "largest_move_of_a_host_atom_Å": 0.85, "the_cell's_moment_μB": 0, "highest_filled_orbital": {"eV": 2.94, "percent_on_the_guest": 10}, "lowest_empty_orbital": {"eV": 5.86, "percent_on_the_guest": 2}}}}}, "structure": {"host": {"relaxed_in": "r²SCAN", "relaxed_by": "our DFT code", "cell": {"a": 3.311, "c": 25.765}, "sites": [["Zn", "3a", 0, 0, 0], ["In", "3a", 0, 0, 0.2157], ["Ga", "3a", 0, 0, 0.4317], ["O", "3a", 0, 0, 0.0977], ["O", "3a", 0, 0, 0.3553], ["O", "3a", 0, 0, 0.5074], ["O", "3a", 0, 0, 0.9235]], "starting_structure": "a calculated one from the Materials Project"}, "defect_in_r²SCAN": {"supercell_vectors_Å": [[-4.966, -8.601, 0.0], [4.966, -8.601, 0.0], [-1.655, -4.779, 8.588]], "the_16_nearest_atoms_from_the_guest_by_charge_Å": {"+6": [["O", -0.04, 0.02, 1.61], ["O", -1.32, 0.74, -0.63], ["O", 1.36, 0.76, -0.53], ["O", 0.04, -1.62, -0.43], ["In", -0.02, 0.03, -2.56], ["Zn", -0.13, -2.07, 1.53], ["Zn", 1.86, 1.05, 1.58], ["Zn", -1.89, 1.01, 1.58], ["O", 1.75, -0.97, -2.84], ["O", -1.74, -1.08, -2.82], ["O", 0.08, 2.06, -2.88], ["In", 1.6, 2.88, -1.52], ["In", 3.29, -0.08, -1.57], ["In", -1.71, -2.9, -1.65], ["In", 1.66, -2.88, -1.75], ["In", -1.67, 2.89, -1.74]], "+4": [["O", 1.39, -0.8, 0.25], ["O", -0.02, 1.62, 0.24], ["O", -1.41, -0.8, 0.24], ["O", -0.01, 0.01, -1.69], ["Ga", 1.75, -1.01, -1.89], ["Ga", -0.04, 2.05, -1.86], ["Ga", -1.79, -0.99, -1.86], ["In", -0.42, 0.24, 2.74], ["O", -0.05, -1.88, 2.5], ["O", 1.6, 0.98, 2.51], ["In", 3.24, 0.03, 1.41], ["In", 1.59, -2.82, 1.41], ["In", 1.65, 2.86, 1.37], ["In", -1.65, -2.86, 1.38], ["In", -1.69, 2.94, 1.28], ["In", -3.4, -0.01, 1.27]]}}}, "notes": {"on all the methods": ["Charges from +6 to −2 were calculated, in a supercell of 63 atoms whose images lie 9.9 Å apart. There, at one mean-value k-point, away from Γ, VASP relaxed 205 defect structures with PBEsol, and then, with r²SCAN, the best at each charge that the defect held. A relaxation stops, often at its first step in the second functional, once it is predicted to gain under 4 meV more in the first or 8 meV in the second (16 after its first step), and that gain is counted. One that runs out of steps may have up to 50 meV left. The size correction (after Kumagai and Oba) uses a static permittivity of 9.4 to 13.0 by axis. Of the structures in PBEsol, 48 began from random distortions on the reported site, at charges of +6, +5, +4 and +2. Where PBEsol left other forms near the best there, the lowest few were relaxed in r²SCAN too. Last, seven in PBEsol began from the best structure of a nearby charge, which led to a lower state at a charge of +6. That stage, with its finds carried to nearby charges, lowered the first supercell's own state by 0.87 eV at +6. Each of three sites of O had its own search through the charges. The numbers here are for the site O4, on which the defect costs least in r²SCAN, to within 0.05 eV, at a charge of +2. Of the four sites that O has, only three were calculated.", "The levels on the other sites are only for information, and are from r²SCAN's energies in the first supercell, counted from HSE06's valence-band top. On O1 it costs 1.19 eV more in mid-gap, and has (+6/+5) at 0.80 eV; (+5/+4) at 1.74 eV; (+4/+2) at 2.26 eV; (+2/+1) not settled; (+1/0) not settled. On O2 it costs 0.62 eV more in mid-gap, and has (+4/+3) not settled; (+3/+2) not settled; (+2/+1) not settled; (+1/0) not settled, though that isn't settled. On O2 the levels aren't settled, since at a charge of +4 and +2 a rearrangement reached the far half of the cell. Started from the same rearrangement, the perfect supercell gains nothing that matters in PBEsol, so the rearrangement is the defect's own, and reaches too far for this cell. So a lower state on another site may have been missed.", "Only the nearest neighbours are listed, so longer bonds may be left out.", "An element's sites are numbered in the order in which the structure lists them.", "Every value leaves out spin–orbit coupling, which in r²SCAN narrows the host's gap by 0.02 eV (1%).", "The host was relaxed with its symmetry kept. On a coarser k-mesh that both codes took, VASP's gap with the supercell's PAW files differs from our DFT code's in HSE06 by −0.051 eV (−1.7%), and in DD-RSH-CAM by −0.065 eV (−1.5%). The conduction-band bottom is set by our DFT code's gap, so depths below it from VASP's cells would change by as much against VASP's own.", "DD-RSH-CAM's share of exact exchange comes from the electronic permittivity in r²SCAN, and wasn't made self-consistent. Fitted to the screening in the random-phase approximation on r²SCAN's bands, its inverse range is 1.45 Å⁻¹.", "The search can still miss a lower structure. In 91 settled defects of a random sample, twelve further random starting structures at each charge that they held lowered the least energy at some Fermi level by over 0.1 eV in 11, in r²SCAN's first supercell. The median of those falls was 0.4 eV (17% of the gap), and the largest 1.9 eV. Counting unstable charges too, 27 of 424 states fell by over 0.1 eV. This record's values include no such further random structures.", "To scale any error here, 0.1 eV is 3.3% of this crystal's gap in HSE06. The tests and other runs of ours that the methods' notes cite mostly used earlier builds of the programs."], "on r²SCAN": ["Aligned by the mean electrostatic potential, HSE06's valence-band top lies 0.96 eV below r²SCAN's, and its conduction-band bottom 0.32 eV above r²SCAN's, whose gap is 1.76 eV with the supercell's settings. Unless it is said below, a deep level stays put while those edges move, so its depth changes by that edge's shift.", "With r²SCAN, VASP also relaxed the states that are stable or nearly so in a larger supercell, of 175 atoms whose images lie 12.8 Å apart, and corrected them likewise. That changed their energies by 0.00 eV at +6, +0.32 eV at +5, −0.01 eV at +4 and +0.21 eV at +2. The results include those changes, while the structures are the first cell's. Any other charge takes the change of the nearest one that was repeated. Counting from the valence-band top, the first cell alone gave (+6/+5) at 0.90 eV; (+5/+4) at 1.09 eV; (+4/+3) not settled; (+3/+2) not settled; (+2/+1) shallow, about 0.11 eV from the conduction-band bottom by a hydrogen-like model; (+1/0) shallow, about 0.029 eV from the conduction-band bottom by a hydrogen-like model.", "The level (+6/+4) takes more than one electron at once (negative U), and there the charge +5 lies 0.23 eV higher. The level (+4/+3) isn't settled: at a charge of +3, no state was found that holds its electron, but with a calculated band mass of 0.23 free-electron masses that would be bound too tightly for a hydrogen-like model. It isn't known whether the defect can turn negative.", "At a charge of +4, it has 4 O at 1.62 to 1.69 Å, where O had 1 Zn at 1.97 Å and 3 In at 2.19 Å (of which 1 Zn is now 5.17 Å away and 3 In are now 2.78 to 3.63 Å away), and lies 3.1 Å off the site, and one In atom has moved 1.5 Å off its site. At a charge of +6, it has 4 O at 1.62 to 1.67 Å, where O had 1 Zn at 1.97 Å and 3 In at 2.19 Å (of which 1 Zn is now 2.57 Å away and 3 In are now 2.56 to 3.76 Å away), and lies 2.0 Å off the site, and one O atom has moved 3.1 Å towards the defect's site.", "At a charge of +2 it or the atoms near it can rearrange, but the best such structure that was found misses being stable by 0.36 eV where it comes nearest: it has 3 O at 1.63 to 1.69 Å and 1 In at 2.37 Å, where O had 1 Zn at 1.97 Å and 3 In at 2.19 Å (of which 1 Zn is now 2.86 Å away and 2 In are now 3.72 to 3.95 Å away), and lies 2.3 Å off the site, and one In atom has moved 0.9 Å off its site.", "These energies put the crystal 22 meV per atom above its competing phases of other formulas, which is within the functional's error, so it is taken as level with them, which narrows the chemical potentials' range or fixes them.", "At a charge of +6 the defect can capture an electron from the conduction-band bottom, which frees 1.81 eV. The atoms then move, by 4.3 amu^½ Å in mass-weighted distance, and give 0.66 eV to phonons, so the emission peaks at 1.15 eV. That relaxation includes its change of −0.12 eV from the first supercell to the larger one in r²SCAN, since that cell changed the two charges' energies unequally. Of the first supercell's 0.78 eV, 0.40 eV is the correction for the cell's size, mostly for the ions' polarisation beyond it. The motion and its forces are only those within the cell. By the forces that set off that motion, the phonons' mean energy is 20 meV, and so the Huang–Rhys factor is 33. That makes the band 0.27 eV wide at half its height in the cold, and 0.45 eV at 300 K. The two states' parabolas cross 0.50 eV up, which is the classical barrier to capture without light. Any error in HSE06's gap passes into these energies. This capture is at the level (+6/+5), 1.22 eV above the valence-band top and 1.81 eV below the conduction-band bottom. That isn't among the levels above, since the state at a charge of +5 misses being stable by 0.23 eV where it comes nearest. In that state, with one unpaired electron, it has 4 O at 1.61 to 1.67 Å, where O had 1 Zn at 1.97 Å and 3 In at 2.19 Å (of which 1 Zn is now 2.71 Å away and 3 In are now 2.57 to 3.74 Å away), and lies 2.0 Å off the site, and one O atom has moved 3.2 Å towards the defect's site. Stiff modes rule the phonons' mean energy, so the Huang–Rhys factor is a lower bound. In our tests of an earlier version of this method in GaN, emission peaks were 0.15 to 0.9 eV too low, or 4 to 26% of its gap.", "At a charge of +6 at least one starting structure didn't settle, or moved atoms too far out for this cell, and is left out. At a charge of +6 the correction for the cell's size is 6.7 eV. It takes the charge as a point, and hasn't been tested here at so high a charge, so what rests on that state is less sure than usual.", "These further numbers aren't settled. By r²SCAN's own states, at +6, +5, +4, +3, +2, +1, 0, −1 and −2, the metastable (+3/+2) lies 1.46 eV below the conduction-band bottom, the metastable (+1/0) lies 0.14 eV below the conduction-band bottom, (+4/+2) lies 0.07 eV below the conduction-band bottom, (+4/+3) lies 1.32 eV inside the conduction band and (+2/+1) lies 1.84 eV inside the conduction band.", "Whether a charge more negative than +3 is stable isn't known, since that turns on an energy that this method can't give.", "These numbers aren't settled, and are only for information. With the Fermi level at the valence-band top, the formation energy came out at −2.99 eV or less at a charge of +3, −0.22 eV or less at +2, 2.70 eV or less at +1, 5.70 eV or less at 0, 11.44 eV at −1 and 14.90 eV at −2. A bound isn't a run's energy, but that of the next charge with a weakly bound carrier added.", "O₂ is taken as no richer than at 1000 K and 1 bar, and all else is at 0 K. With the Fermi level less than 1.44 eV above the valence-band top its energy is below zero, so it would form until it had pushed the Fermi level back.", "The size correction reaches 6.7 eV in the first supercell, so the energy at a charge of +6, +5 and +4 is less sure. HSE06 often makes so wide a gap too narrow, by a few tenths of an eV or, in the widest, by over 2 eV, so levels may lie further from one edge or both than is given, and one just inside the true gap may be missed. The edges' error also passes into the formation energies of charged states, and of those with a shallow or localised carrier.", "The chemical potentials rest on energies at 0 K in r²SCAN, by our DFT code, of the elements, the host and any competing phases, each relaxed within its symmetry and searched for lower magnetic states in small cells. Those phases were picked from lists of known and predicted crystals by earlier calculations and learned potentials' estimates, so one may have been missed. Unmeasured cells that seem to be only the host with a little of the guest weren't counted.", "The potentials depend on a compound of which our lists have no measured structure. If it isn't really so stable, the defect would usually cost less.", "Between the charges +6 and +4 this Si's Bader charge changes by only 0.02 e, so the carriers that make that difference probably lie mostly on the host's atoms.", "At a charge of +4 and +6 it has moved so far that it is really an interstitial beside a vacancy."], "on HSE06": ["Our DFT code then relaxed the perfect cell and ten of the defect's structures in HSE06, on the same lattice. The perfect cell's atoms moved by up to 0.01 Å, which gained 0.02 eV, and the defect's structures were given the same moves beforehand. The valence-band top and the gap of 3.06 eV are HSE06's by our DFT code for the crystal's own cell, whose atoms were relaxed likewise, but on a k-mesh and with its symmetry kept. That widened the gap by 0.03 eV.", "At each structure's end our DFT code searched for a lower electronic state, with the net spin free. The atoms were held in that search, so it can miss a state that is lower only once they have moved. For the states that count it found none more than 0.03 eV lower.", "With r²SCAN, VASP also relaxed the states that are stable or nearly so in a larger supercell, of 175 atoms whose images lie 12.8 Å apart, and corrected them likewise. That changed their energies by 0.00 eV at +6, +0.32 eV at +5, −0.01 eV at +4 and +0.21 eV at +2. HSE06 wasn't run in that cell, and its energies at those charges are given the same changes. Any other charge takes the change of the nearest one that was repeated.", "As the Fermi level rises through the gap, the defect's charge seems to go from +6 to +4, then +3, then +2, then +1, then 0. (+6/+4) lies 1.11 eV above the valence-band top and 1.95 eV below the conduction-band bottom. It takes more than one electron at once (negative U), and there the charge +5 lies 0.32 eV higher. (+4/+3) isn't settled: at a charge of +3, no state was found that holds its electron, but with a calculated band mass of 0.23 free-electron masses that would be bound too tightly for a hydrogen-like model. (+3/+2) isn't settled: at a charge of +3, no state was found that holds its electron, but with a calculated band mass of 0.23 free-electron masses that would be bound too tightly for a hydrogen-like model. (+2/+1) isn't settled: at a charge of +2, a further electron may well be held like the one before it, but this method can't show by how much. (+1/0) isn't settled: at a charge of +1, a further electron may well be held like the one before it, but this method can't show by how much. It isn't known whether the defect can turn negative.", "Counting from the valence-band top, the study from r²SCAN's energies, in HSE06's gap of 3.03 eV on r²SCAN's structure, has (+6/+4) at 0.99 eV; (+4/+3) not settled; (+3/+2) not settled; (+2/+1) not settled; (+1/0) not settled. Not all of that study's levels are settled.", "At a charge of +4, it has 4 O at 1.62 to 1.68 Å, where O had 1 Zn at 1.98 Å and 3 In at 2.18 Å (of which 1 Zn is now 5.18 Å away and 3 In are now 2.77 to 3.64 Å away), and lies 3.1 Å off the site, and one In atom has moved 1.4 Å off its site. At a charge of +6, it has 4 O at 1.62 to 1.67 Å, where O had 1 Zn at 1.98 Å and 3 In at 2.18 Å (of which 1 Zn is now 2.57 Å away and 3 In are now 2.56 to 3.76 Å away), and lies 2.0 Å off the site, and one O atom has moved 3.1 Å towards the defect's site.", "At a charge of +2 it can rearrange, but the best such structure that was found misses being stable by 0.49 eV where it comes nearest: it has 3 O at 1.63 to 1.68 Å and 1 In at 2.34 Å, where O had 1 Zn at 1.98 Å and 3 In at 2.18 Å (of which 1 Zn is now 2.91 Å away and 2 In are now 3.74 to 3.99 Å away), and lies 2.4 Å off the site, and one In atom has moved 0.8 Å off its site.", "The defect's own relaxation in HSE06 gained 0.07 eV at +6, 0.07 eV at +5, 0.03 eV at +4, 0.04 eV at +3, 0.05 eV at +2, 0.04 eV at +1, 0.06 eV at 0, 0.02 eV at −1 and 0.03 eV at −2.", "The following capture's numbers are only for information, and aren't settled, since one of its two states isn't counted as stable. At a charge of +6 the defect can capture an electron from the conduction-band bottom, which frees 1.63 eV. The atoms then move, by 4.4 amu^½ Å in mass-weighted distance, and give 0.71 eV to phonons, so the emission peaks at 0.93 eV. That relaxation includes its change of −0.12 eV from the first supercell to the larger one in r²SCAN, since that cell changed the two charges' energies unequally. Of the first supercell's 0.83 eV, 0.43 eV is the correction for the cell's size, mostly for the ions' polarisation beyond it. The motion and its forces are only those within the cell. By the forces that set off that motion, the phonons' mean energy is 19 meV, and so the Huang–Rhys factor is 38. That makes the band 0.27 eV wide at half its height in the cold, and 0.46 eV at 300 K. The two states' parabolas cross 0.30 eV up, which is the classical barrier to capture without light. Any error in HSE06's gap passes into these energies. This capture is at the level (+6/+5), 1.42 eV above the valence-band top and 1.63 eV below the conduction-band bottom. That isn't among the levels above, since the state at a charge of +5 misses being stable by 0.32 eV where it comes nearest. In that state, with one unpaired electron and 44% of the atoms' spin on two Zn, it has 4 O at 1.61 to 1.66 Å, where O had 1 Zn at 1.98 Å and 3 In at 2.18 Å (of which 1 Zn is now 2.68 Å away and 3 In are now 2.57 to 3.75 Å away), and lies 2.0 Å off the site, and one O atom has moved 3.2 Å towards the defect's site.", "At a charge of +6 at least one starting structure didn't settle, or moved atoms too far out for this cell, and is left out. At a charge of +6 the correction for the cell's size is 5.8 eV. It takes the charge as a point, and hasn't been tested here at so high a charge, so what rests on that state is less sure than usual.", "These further numbers aren't settled. Another state at a charge of +3 isn't counted, since some of the charge is in a band. If it is counted, then by HSE06's own states, at +6, +5, +4, +3, +2, +1, 0, −1 and −2, the metastable (+1/0) lies 0.12 eV below the conduction-band bottom, (+4/+3) lies 0.01 eV below the conduction-band bottom, (+3/+2) lies 0.00 eV inside the conduction band and (+2/+1) lies 2.17 eV inside the conduction band. The energy of so spread an electron depends on the cell. At its one k-point, the perfect crystal's lowest empty level lies 0.99 eV above the conduction-band bottom, and the electron gains up to 0.18 eV by exchange with itself.", "HSE06 often makes so wide a gap too narrow, by a few tenths of an eV or, in the widest, by over 2 eV, so levels may lie further from one edge or both than is given, and one just inside the true gap may be missed.", "At a charge of +4 and +6 it has moved so far that it is really an interstitial beside a vacancy."], "on DD-RSH-CAM": ["Our DFT code then relaxed the perfect cell and ten of the defect's structures in DD-RSH-CAM, on the same lattice. The perfect cell's atoms moved by up to 0.02 Å, which gained 0.06 eV, and the defect's structures were given the same moves beforehand. The valence-band top and the gap of 4.49 eV are DD-RSH-CAM's by our DFT code for the crystal's own cell, whose atoms were relaxed likewise, but on a k-mesh and with its symmetry kept. That widened the gap by 0.06 eV. DD-RSH-CAM's share of exact exchange falls from 100% at short range to 24% at long range, which is the inverse of the crystal's electronic permittivity, and is half way between at 0.3 Å.", "At each structure's end our DFT code searched for a lower electronic state, with the net spin free. The atoms were held in that search, so it can miss a state that is lower only once they have moved. For the states that count it found none more than 0.03 eV lower.", "With r²SCAN, VASP also relaxed the states that are stable or nearly so in a larger supercell, of 175 atoms whose images lie 12.8 Å apart, and corrected them likewise. That changed their energies by 0.00 eV at +6, +0.32 eV at +5, −0.01 eV at +4 and +0.21 eV at +2. DD-RSH-CAM wasn't run in that cell, and its energies at those charges are given the same changes. Any other charge takes the change of the nearest one that was repeated.", "As the Fermi level rises through the gap, the defect's charge seems to go from +6 to +4, then +2, then +1, then 0. (+6/+4) lies 2.25 eV above the valence-band top and 2.24 eV below the conduction-band bottom. It takes more than one electron at once (negative U), and there the charge +5 lies 0.31 eV higher. (+4/+2) isn't settled: at a charge of +3, no state was found that holds its electron, but with a calculated band mass of 0.23 free-electron masses that would be bound too tightly for a hydrogen-like model. Whatever that state's energy, the charges +4 and +2 cross 4.18 eV above the valence-band top and 0.30 eV below the conduction-band bottom. The charge of +2 may not be stable at all, since the state at a charge of +3 may lie lower. (+2/+1) is shallow: no deeper state of its electron was found, and a hydrogen-like model with a calculated band mass of 0.23 free-electron masses binds it by roughly 0.11 eV. (+1/0) is shallow: no deeper state of its electron was found, and a hydrogen-like model with a calculated band mass of 0.23 free-electron masses binds it by roughly 0.029 eV. No negative state was found to be stable in the gap.", "Counting from the valence-band top, the study from r²SCAN's energies, in HSE06's gap of 3.0 eV, has (+6/+4) at 0.99 eV; (+4/+3) not settled; (+3/+2) not settled; (+2/+1) not settled; (+1/0) not settled. That puts (+6/+4) 2.04 eV below HSE06's conduction-band bottom. Not all of that study's levels are settled.", "At a charge of +2, it has 3 O at 1.62 to 1.66 Å and 1 In at 2.36 Å, where O had 1 Zn at 1.99 Å and 3 In at 2.18 Å (of which 1 Zn is now 2.95 Å away and 2 In are now 3.80 to 4.04 Å away), and lies 2.4 Å off the site, and one In atom has moved 0.8 Å off its site. At a charge of +4, it has 4 O at 1.61 to 1.66 Å, where O had 1 Zn at 1.99 Å and 3 In at 2.18 Å (of which 1 Zn is now 5.21 Å away and 3 In are now 2.79 to 3.65 Å away), and lies 3.1 Å off the site, and one In atom has moved 1.4 Å off its site. At a charge of +6, it has 4 O at 1.61 to 1.65 Å, where O had 1 Zn at 1.99 Å and 3 In at 2.18 Å (of which 1 Zn is now 2.55 Å away and 3 In are now 2.55 to 3.78 Å away), and lies 2.0 Å off the site, and one O atom has moved 3.1 Å towards the defect's site.", "The defect's own relaxation in DD-RSH-CAM gained 0.23 eV at +6, 0.25 eV at +5, 0.10 eV at +4, 0.15 eV at +3, 0.19 eV at +2, 0.16 eV at +1, 0.26 eV at 0, 0.04 eV at −1 and 0.04 eV at −2.", "The following capture's numbers are only for information, and aren't settled, since one of its two states isn't counted as stable. At a charge of +5 the defect can capture an electron from the conduction-band bottom, which frees 2.55 eV. Its luminescence isn't settled, since its relaxation energy depends too much on the supercell, so these numbers are only for information. The atoms then rearrange, by 33.0 amu^½ Å in mass-weighted distance, and give 1.28 eV to phonons, so the emission peaks at 1.27 eV. That relaxation includes its change of +0.44 eV from the first supercell to the larger one in r²SCAN, since that cell changed the two charges' energies unequally. Of the first supercell's 0.84 eV, 0.17 eV is the correction for the cell's size, mostly for the ions' polarisation beyond it. The motion and its forces are only those within the cell. An atom moves by 1.5 Å or more, even to the nearest copy of the final structure. By the forces that set off that motion, the phonons' mean energy is 22 meV, and so the Huang–Rhys factor is 57. That makes the band 0.40 eV wide at half its height in the cold, and 0.62 eV at 300 K. The two states' parabolas cross 0.31 eV up, which is the classical barrier to capture without light. Any error in DD-RSH-CAM's gap passes into these energies. The two charges' structures weren't found in matching places and orientations, and copies that are alike in the crystal can differ in energy in this supercell at its one k-point. So the final state was relaxed again from its copy nearest the initial structure, and ended 0.13 eV higher. The relaxation above is to the state as first found, and is unsure by at least that difference, which is 10% of it. This capture is at the level (+5/+4), 1.94 eV above the valence-band top and 2.55 eV below the conduction-band bottom. That isn't among the levels above, since the state at a charge of +5 misses being stable by 0.31 eV where it comes nearest. In that state, with one unpaired electron and 43% of the atoms' spin on two Zn, it has 4 O at 1.60 to 1.64 Å, where O had 1 Zn at 1.99 Å and 3 In at 2.18 Å (of which 1 Zn is now 2.66 Å away and 3 In are now 2.55 to 3.74 Å away), and lies 2.0 Å off the site, and one O atom has moved 3.2 Å towards the defect's site.", "At a charge of +6 at least one starting structure didn't settle, or moved atoms too far out for this cell, and is left out. At a charge of +6 the correction for the cell's size is 5.9 eV. It takes the charge as a point, and hasn't been tested here at so high a charge, so what rests on that state is less sure than usual.", "These further numbers aren't settled. Another state at a charge of +3 isn't counted, since some of the charge is in a band. If it is counted, then by DD-RSH-CAM's own states, at +6, +5, +4, +3, +2, +1, 0, −1 and −2, (+4/+3) lies 0.32 eV below the conduction-band bottom, and (+3/+2) lies 0.29 eV below the conduction-band bottom. The energy of so spread an electron depends on the cell. At its one k-point, the perfect crystal's lowest empty level lies 1.03 eV above the conduction-band bottom, and the electron gains up to 0.48 eV by exchange with itself.", "In our tests on oxides of Zn, Cd or main-group metals, DD-RSH-CAM's gap was usually wider than the measured one, in nine of them by 0.7 eV on average. So this gap may be too wide, and levels may lie nearer one edge or both than is given.", "At a charge of +2, +4 and +6 it has moved so far that it is really an interstitial beside a vacancy."]}, "run_times": ["HSE06 single point, with a search for lower states, in our DFT code, 2 runs (63 atoms): 171 to 348 s each on 8 vCPUs (AMD EPYC, Intel Xeon).", "HSE06 relaxation, with a search for lower states, in our DFT code, 2 runs (63 atoms): 124 to 472 s each on 8 vCPUs (AMD EPYC, Intel Xeon).", "HSE06 band edges of the host in our DFT code (7 atoms): 11 s on 16 vCPUs (AMD EPYC).", "HSE06 relaxation of the host's own cell in our DFT code (7 atoms): 36 s on 8 vCPUs (AMD EPYC).", "HSE06 band edges of the host in our DFT code (7 atoms): 19 s on 8 vCPUs (AMD EPYC).", "HSE06 relaxation, with a search for lower states, in our DFT code, 9 runs (63 atoms): 15 to 41 s each on one H200.", "DD-RSH-CAM single point, with a search for lower states, in our DFT code, 2 runs (63 atoms): 153 to 296 s each on 8 vCPUs (AMD EPYC).", "DD-RSH-CAM relaxation, with a search for lower states, in our DFT code, 3 runs (63 atoms): 214 to 1,508 s each on 8 vCPUs (AMD EPYC, Intel Xeon).", "DD-RSH-CAM band edges of the host in our DFT code (7 atoms): 19 s on 16 vCPUs (AMD EPYC).", "DD-RSH-CAM relaxation of the host's own cell in our DFT code (7 atoms): 60 s on 8 vCPUs (AMD EPYC).", "DD-RSH-CAM band edges of the host in our DFT code (7 atoms): 63 s on 8 vCPUs (Intel Xeon).", "DD-RSH-CAM relaxation, with a search for lower states, in our DFT code, 7 runs (63 atoms): 20 to 43 s each on one H200.", "DD-RSH-CAM relaxation, with a search for lower states, in our DFT code, 2 runs (63 atoms): 34 to 48 s each on one H100.", "HSE06 single point of a reference in our DFT code, 2 runs (2 atoms): 10 to 11 s each on 8 vCPUs (AMD EPYC).", "r²SCAN single point, with a search for lower states, in our DFT code, 3 runs (63 atoms): 30 to 52 s each on 8 vCPUs (AMD EPYC, Intel Xeon).", "r²SCAN single point of a reference in our DFT code, 2 runs (2 atoms): 3 to 9 s each on 8 vCPUs (AMD EPYC)."]}